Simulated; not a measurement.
{"formula": "Sr2Au4Zn5", "space_group": "Fmmm", "property": "electric field gradients and quadrupole couplings", "method": {"name": "r²SCAN", "program": "dft", "known_error": "These runs use's own PAW data, which differ from the ground state's."}, "notes": ["The gradients are for atoms at rest. Vzz is the tensor's principal value of largest size. A coupling is the size of eQVzz/h, for the isotope's tabulated quadrupole moment Q (Stone, IAEA, INDC(NDS)-0833, 2021). A site's number counts its element's sites in the structure's order.", "Spin–orbit coupling is left out, which can move the gradients at and beside Au. In our tests it moved some heavy elements' by next to nothing, and Bi's in Bi₂Se₃ by over half."], "caution": "Some of these results are doubtful; see the notes after them.", "values": {"sites": {"Sr": {"Vzz_1e21_V_per_m2": 7.6, "asymmetry": 0.29, "isotope": "87Sr", "quadrupole_coupling_size_MHz": 56.0, "highest_NQR_line_MHz": 9.28}, "Au": {"Vzz_1e21_V_per_m2": -13.4, "asymmetry": 0.09, "Vzz_axis": "at 33° to its shortest bond (to Zn)", "isotope": "197Au", "quadrupole_coupling_size_MHz": 177, "highest_NQR_line_MHz": 88.8}, "Zn1": {"Vzz_1e21_V_per_m2": 7.81, "asymmetry": 0.45, "isotope": "67Zn", "quadrupole_coupling_size_MHz": 23.0, "highest_NQR_line_MHz": 6.66}, "Zn2": {"Vzz_1e21_V_per_m2": 6.16, "asymmetry": 0.14, "isotope": "67Zn", "quadrupole_coupling_size_MHz": 18.2, "highest_NQR_line_MHz": 5.43}, "Zn3": {"Vzz_1e21_V_per_m2": 6.11, "asymmetry": 0.72, "isotope": "67Zn", "quadrupole_coupling_size_MHz": 18.0, "highest_NQR_line_MHz": 4.99}}}, "structure": {"cell": {"a": 5.64, "b": 9.938, "c": 16.239}, "sites": [["Sr", "8i", 0, 0, 0.3554], ["Au", "16m", 0, 0.1576, 0.1287], ["Zn", "4a", 0, 0, 0], ["Zn", "8e", 0.25, 0.25, 0], ["Zn", "8f", 0.25, 0.25, 0.25]], "relaxed_in": "r²SCAN", "starting_structure": "a calculated one from the Alexandria database"}, "ground_state": {"method": "r²SCAN", "program": "dft", "energy_above_hull_meV_per_atom": 28, "magnetic_order": "none"}, "notes_on_the_results": {"notes": ["Among the atoms of Au, Vzz lies along 2 different directions.", "By Löwdin's projections in the DFT code, Au's d orbitals hold 9.74 electrons, and dxy + dx²−y² − (dxz + dyz)/2 − dz² is +0.02, with z along the axis of Vzz. These counts move charge from anions to cations, so they compare only between sites with like neighbours, and to about 0.03 electron. A positive imbalance makes Vzz more positive, but uneven p orbitals, which aren't counted, often outweigh it.", "The gradient at Au is less sure than the known error says. Those of linear gold(I) were 11 to 38% too small, and those of square-planar gold(III) up to 1.9 mm/s off, most of all where the measured one is near zero.", "At Sr, Zn1, Zn2 and Zn3, a coarser mesh of k-points may change the gradient by up to a quarter, or by 0.04 × 10²¹ V/m² where it is small."]}, "run_times": {"this_property": ["r²SCAN single point with electric field gradients (11 atoms, 960 k-points): 79 s on 4 vCPUs (Intel Xeon).", "r²SCAN single point with electric field gradients on a coarser k-mesh as a check (11 atoms, 405 k-points): 55 s on 4 vCPUs (Intel Xeon).", "r²SCAN single point (11 atoms, 405 k-points): 48 s on 4 vCPUs (AMD EPYC).", "Together these used 12 vCPU-minutes."]}}